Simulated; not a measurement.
{"formula": "TiSnNbO6", "space_group": "P-31c", "property": "lattice thermal conductivity", "of": {"temperature_K": 600}, "method": {"name": "the phonons' Boltzmann equation with three-phonon, four-phonon and isotope scattering but none by electrons, and wave-like tunnelling between branches, on forces from r²SCAN+U", "program": "The DFT code, phono3py 4.13 and FourPhonon 1.3, with our own scripts for the force constants", "known_error": "In our tests near 300 K, some in PBEsol, crystals that were too anharmonic for this method or had imaginary modes came out at 0.3 to 4 times the measured value."}, "notes": ["The crystal is taken as perfectly ordered, and any mixing of its elements on one kind of site, as in a solid solution, would usually lower the conductivity, and greatly if their masses differ widely.", "The supercells' electrons are smeared by 0.2 eV, which weakens any anomaly that comes from the Fermi surface.", "Wavevectors q are in the reciprocal axes of the conventional cell.", "The values leave out spin–orbit coupling."], "caution": "Some of these results are doubtful; see the notes after them.", "structure": {"cell": {"a": 5.108, "c": 9.145}, "sites": [["Ti", "2c", "1/3", "2/3", 0.25], ["Sn", "2b", 0, 0, 0], ["Nb", "2d", "2/3", "1/3", 0.25], ["O", "12i", 0.0031, 0.3475, 0.1313]], "relaxed_in": "r²SCAN+U (U = 1.4 eV on Ti)", "starting_structure": "a calculated one from the Alexandria database"}, "values": {"conductivity_W_per_m_K": null}, "ground_state": {"method": "r²SCAN+U", "program": "dft", "energy_above_hull_meV_per_atom": 108, "magnetic_order": "none"}, "notes_on_the_results": {"notes": ["The conductivity isn't settled, since at 600 K the calculated widths of its phonons are on average 8.0% of their frequencies, and we trust this perturbation theory only up to 8%. The fitted force constants give no imaginary phonon.", "The solution itself came to 2.81 W/(m K), as a mean over directions. That and the figures below may be far off, and count as no values. In our tests, crystals that were too anharmonic mostly came out at 0.4 to 0.9 times their measured conductivities, but CuI at 4 times. The force constants were fitted to the forces in 78 randomly displaced supercells, without the long-range forces of Born charges, which need a gap.", "By direction, the solution came to 3.12 W/(m K) in the plane of a and b, and 2.18 along c.", "In r²SCAN+U the crystal has no gap, or one of under 0.1 eV. Heat that electrons carry, which is most of a good metal's, is left out, and so is their scattering of phonons. In our test, InAs, InSb and black phosphorus, whose calculated gaps are under 0.1 eV, came within 13% of their measured conductivities. Cu, TiC and θ-TaN came within 15% of the lattice's part in published calculations that have that scattering, but W was 4 times as high. Al was about 2 to 3.5 times as high as published even without it. TiN, HfN, TaC and NbC, which were checked for their high values, were 4 to 9 times as high as published lattice parts.", "The heat capacity is 3.37 MJ/(m³ K). In displacements as large as classical thermal motion's, the cubic forces are 23% of the harmonic ones. The strongest bonds set that figure, which says little of a loosely held atom. Over all the modes, most of which carry little heat, the phonons' widths are on average 8.0% of their frequencies. Four-phonon collisions make 7% of the scattering of those that carry the heat.", "Half of the heat is carried by phonons below 70 cm⁻¹, and nine tenths below 249, in a spectrum that reaches 635. Half is carried by free paths of over 12 nm, in modes that hold 0.58% of the heat capacity. Half is carried by phonons that are faster than 3.5 km/s, and half by those that live longer than 2.9 ps. These medians follow whichever modes still carry the heat, so more scattering can raise them.", "By frequency, in steps of 50 cm⁻¹ from zero, the shares of the heat are 35, 32, 12, 8, 3, 2, 2 and 3%, with 3% above 400. By branch, counted from the lowest at each wavevector, the first 6 carry 32, 27, 10, 3, 2 and 1%, and the other 48 together 24%.", "These are the 8 modes with the largest shares of the heat on this mesh of 405 wavevectors, each with its number of equivalent wavevectors, its frequency, speed and lifetime, and their joint share: branch 1 at q = (1/9, 0, 0), ×6, 36 cm⁻¹, 4.2 km/s, 20 ps, 9.8%; branch 1 at q = (1/9, 0, 1/5), ×12, 40 cm⁻¹, 3.4 km/s, 14 ps, 7.3%; branch 2 at q = (1/9, 0, 1/5), ×12, 48 cm⁻¹, 4.1 km/s, 8.7 ps, 6.8%; branch 2 at q = (1/9, 0, 0), ×6, 37 cm⁻¹, 4.4 km/s, 10 ps, 5.5%; branch 3 at q = (1/9, 0, 0), ×6, 61 cm⁻¹, 7.1 km/s, 1.8 ps, 2.6%; branch 3 at q = (1/9, 0, 1/5), ×12, 78 cm⁻¹, 6.7 km/s, 1.1 ps, 2.2%; branch 1 at q = (0, 0, 1/5), ×2, 32 cm⁻¹, 4.3 km/s, 14 ps, 2.2%; branch 2 at q = (0, 0, 1/5), ×2, 32 cm⁻¹, 4.3 km/s, 14 ps, 2.2%. The modes nearest Γ also stand for the longer waves that the mesh misses, so their shares, and those of the lowest frequencies, depend on the mesh.", "It would be 5% higher without four-phonon scattering, the same with one isotope of each element, and the same by relaxation times. Tunnelling between modes gives 29% of it, or 0.82 W/(m K), which is left out of the shares of the heat above. Our own correction for the longest sound waves, which phono3py's mesh samples poorly, gives 12% of the conductivity. In grains of 100 nm, whose walls scatter every phonon, it is 2.44 W/(m K), or 87% as much. That includes 0.82 W/(m K) of tunnelling, which was calculated again with the walls' scattering added to the modes' widths. Of the heat in those grains, tunnelling aside, half is carried below 85 cm⁻¹ and nine tenths below 290, and the lowest three branches carry 63%. With tunnelling, the conductivity within such a grain is 2.70 W/(m K) along a, 2.70 along b and 1.92 along c. Tunnelling isn't calculated again for the mean values without four-phonon scattering and with one isotope of each element, but is held at 0.82 W/(m K).", "By the fitted force constants, the lowest optical mode at Γ is 111 cm⁻¹, moving the atoms mostly along c, with 60% of its kinetic energy on Nb and 39% on Ti; and the lowest mode of the waves that double the cell, at A, is 78 cm⁻¹, moving the atoms mostly perpendicular to c, with 36% of its kinetic energy on Sn, 27% on Nb, 23% on O and 14% on Ti. A mode can be low because its atoms are heavy, so these shares needn't show which atom is held most loosely.", "At 600 K its phonons are strongly damped. Heat then also shifts their frequencies, which is left out, and can change the value by a third or more.", "A separate calculation of its harmonic spectrum, by frozen waves, found no imaginary mode at its own wavevectors.", "The remaining notes are on the crystal's structure and ground state.", "The crystal comes out as a metal with its U, which suits insulators: a U favours moments, and an order of charges or orbitals that would open a gap can be missed."]}, "run_times": {"this_property": ["Drawing of randomly displaced supercells: 2 s on 4 vCPUs (AMD EPYC).", "r²SCAN+U single point, 82 runs: from 10 s (54 atoms, 30 k-points) to 2.6 min (90 atoms, 48 k-points) on 16 vCPUs, summing to 76 min.", "phono3py and FourPhonon, phonon Boltzmann transport with three-phonon scattering and randomly sampled four-phonon processes, after a fit of force constants to given forces (18 atoms, 405 three-phonon q-points): 3.3 min on 16 vCPUs (Intel Xeon).", "Together these used 21 vCPU-hours."]}}